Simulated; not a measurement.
{"formula": "TiPtIn", "space_group": "P-62m", "property": "plasma frequency and Fermi velocity", "method": {"name": "r²SCAN", "program": "The DFT code and BoltzTraP2 26.3.1", "known_error": "In our tests on 28 metals, its plasma frequencies missed the measured ones by 13% in the median and were mostly too high, most of all in the magnets Fe and FeSn, at 1.7 and 2.6 times the measured."}, "notes": ["BoltzTraP2 interpolated the bands from 1275 irreducible k-points. The sums over the Fermi surface are at 300 K, without spin–orbit coupling. The plasma frequency is Drude's, unscreened. All electrons are taken to have one mean free path λ, which isn't calculated. Correlations that make electrons heavier are left out.", "These are the figures of the magnetic order that is given, and can change much with that order.", "The remaining notes are on the crystal's structure and ground state.", "r²SCAN can give a metal moments that are too large, or that the real one lacks, and can choose the wrong order."], "caution": "Some of these results are doubtful; see the notes after them.", "values": {"plasma_frequency_eV": 2.51, "rms_fermi_velocity_1e5_m_per_s": 4.64, "resistivity_times_mean_free_path_1e-16_ohm_m2": 38.2, "lowest_plasma_frequency_eV": 0.35, "highest_plasma_frequency_eV": 4.33, "resistivity_times_mean_free_path_along_best_axis_1e-16_ohm_m2": 13.0, "resistivity_times_mean_free_path_along_worst_axis_1e-16_ohm_m2": null}, "structure": {"cell": {"a": 7.582, "c": 3.18}, "sites": [["Ti", "3f", 0.382, 0, 0], ["Pt", "1a", 0, 0, 0], ["Pt", "2d", "1/3", "2/3", 0.5], ["In", "3g", 0.7133, 0, 0.5]], "relaxed_in": "r²SCAN", "starting_structure": "a calculated one from the Alexandria database"}, "ground_state": {"method": "r²SCAN", "program": "dft", "energy_above_hull_meV_per_atom": 57, "magnetic_order": "antiferromagnetic"}, "notes_on_the_results": {"notes": ["The plasma frequency is 0.35 eV in the ab plane and 4.33 along c, with a root mean square of 2.51. On their own k-mesh, these sums have 0.20 states per eV and atom at the Fermi level.", "The resistivity times λ is 1400 × 10⁻¹⁶ Ω m² in the ab plane and 13.0 along c, with a harmonic mean of 38.2. A product of over 999 isn't given as a value, since it is only rough, and the k-mesh's noise can make it far too low.", "Its free electrons move almost only along one direction. Such a metal often opens a gap by a Peierls distortion, which needs a larger cell or less symmetry than the relaxation allows."]}, "run_times": {"this_property": ["r²SCAN single point with band energies, 10 runs (18 atoms, 360 k-points, spin-polarised): from 2.4 min (bands at 70 k-points) to 4.6 min (bands at 425 k-points) on 16 vCPUs (Intel Xeon), summing to 35 min.", "BoltzTraP2, band interpolation and Boltzmann transport, 4 runs (18 atoms, 18 bands): from 4 s (70 irreducible k-points) to 12 s (1,275 irreducible k-points) on 4 vCPUs, summing to 26 s.", "Together these used 9.4 vCPU-hours."]}}